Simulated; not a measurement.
{"formula": "CsDyCdSe3", "space_group": "Cmcm", "property": "relaxed structure and ground state", "method": {"name": "r²SCAN+rVV10", "program": "our DFT code", "in_general": "The crystal is relaxed with density functional theory in our DFT code, a plane-wave PAW code, using r²SCAN+rVV10, with spin. That is r²SCAN, a meta-GGA functional, with the nonlocal rVV10 term for dispersion forces. DFT starts from a learned potential's guess (PET-MAD or PET-OMat) where that lies near the starting structure, and from the starting structure too where the guess goes far. A few collinear magnetic orders are tried wherever a moment survives, and the relaxation keeps the starting symmetry unless such an order lowers it. All this is at 0 K, for perfectly ordered crystals, without zero-point energy, spin–orbit coupling or a Hubbard U.", "caveats": ["Holding 4f in the core leaves false steps in formation energy. Beyond La's own error against measurement, our sesquioxides in plain r²SCAN are bound too weakly by 0.4 eV for each Pr, 0.25 for Nd and 0.1 for Sm, and too strongly by up to 0.1 for Tb to Er and 0.2 for Tm.", "The steps are smaller in alloys. The energy above competing phases mostly cancels these steps. A frozen 4f shell overstates the lanthanides' contraction. In our r²SCAN tests against measured cells, insulators' volumes were typically 2% too large with Pr or Nd and 1 to 2% too small with Dy to Tm, against 0.5% too large with Y, La or Lu.", "Our PAW files hold the 4f electrons of Dy in the core, as those of a trivalent ion, so its 4f moments and levels are left out unless a method treats that shell by name."]}, "notes": ["Dy is calculated as trivalent, with its 4f electrons held in the core, so their moment and levels are left out. Its PAW file is pslibrary's, regenerated by Quantum ESPRESSO 7.5's atomic code with an added f projector that was set by agreement with VASP.", "Holding 4f in the core leaves false steps in formation energy. Beyond La's own error against measurement, our sesquioxides in plain r²SCAN are bound too weakly by 0.4 eV for each Pr, 0.25 for Nd and 0.1 for Sm, and too strongly by up to 0.1 for Tb to Er and 0.2 for Tm. Gd's and Lu's, with 4f in the valence, are 0.15 and 0.2 too weak on that scale. The steps are smaller in alloys. The energy above competing phases mostly cancels these steps. A frozen 4f shell overstates the lanthanides' contraction. In our r²SCAN tests against measured cells, insulators' volumes were typically 2% too large with Pr or Nd and 1 to 2% too small with Dy to Tm, against 0.5% too large with Y, La or Lu."], "values": {"volume_Å3_per_atom": 30.91, "density_g_per_cm3": 5.77, "band_gap_eV": 2.63, "least_direct_gap_eV": 2.66, "magnetic_order_without_4f_moments": "none"}, "structure": {"cell": {"a": 4.239, "b": 15.825, "c": 11.058}, "sites": [["Cs", "4c", 0, 0.257, 0.25], ["Dy", "4a", 0, 0, 0], ["Cd", "4c", 0, 0.543, 0.25], ["Se", "4c", 0, 0.9407, 0.25], ["Se", "8f", 0, 0.3792, 0.5439]], "relaxed_in": "r²SCAN+rVV10", "starting_structure": "a measured one from the Crystallography Open Database", "before_relaxation": {"space_group": "Cmcm", "cell": {"a": 4.242, "b": 15.827, "c": 11.083}, "sites": [["Cs", "4c", 0, 0.2574, 0.25], ["Dy", "4a", 0, 0, 0], ["Cd", "4c", 0, 0.5417, 0.25], ["Se", "4c", 0, 0.9402, 0.25], ["Se", "8f", 0, 0.3798, 0.5453]]}}, "measured": ["Measured at 153 K: a = 4.242 Å, b = 15.827 Å and c = 11.083 Å (Mitchell et al., Inorganic Chemistry, 2003; COD 4313794). The relaxed volume is 0.3% smaller. In the measured cell, the relaxed fractional coordinates put every atom within 0.03 Å of its measured place."], "notes_on_the_results": {"notes": ["Relaxed CsDyCdSe₃: space group Cmcm, 12 atoms in the primitive cell, 30.91 Å³ per atom, 5.77 g/cm³", "Neighbours: Cs has 8 Se (2 at 3.60, 2 at 3.78 and 4 at 3.79 Å). Dy has 6 Se (4 at 2.90 and 2 at 2.92 Å) [DySe₆ octahedron, angles 86 to 94°]. Cd has 4 Se (2 at 2.59 and 2 at 2.67 Å) [CdSe₄ tetrahedron, angles 105 to 123°]. Se1 has 2 Cd at 2.67 Å, 2 Dy at 2.92 Å and 2 Cs at 3.60 Å. Se2 has 1 Cd at 2.59 Å, 2 Dy at 2.90 Å and 3 Cs (1 at 3.78 and 2 at 3.79 Å). The shortest Dy–Cd distance is 3.55 Å and Cs–Cd 3.99 Å.", "Formation energy: −1.612 eV per atom, from bcc Cs (space group Im-3m), hcp Dy (space group P6_3/mmc; taken without spin, though weak 5d moments would lower it by about 20 meV per atom), hcp Cd (space group P6_3/mmc) and trigonal Se (space group P3_121).", "Magnetism: no moments survive from a start with parallel spins. Dy's 4f moment is left out, since its 4f electrons are held in the core.", "Band gap (r²SCAN+rVV10): 2.63 eV, indirect, from Γ to the zone-boundary point k = (0, 1, 0). The least direct gap is 2.66 eV, at Γ. Here k is in the reciprocal axes of the conventional cell."]}, "run_times": {"this_calculation": ["Our DFT code, r²SCAN+rVV10 single point, 2 runs (12 atoms): 24 s (24 k-points, spin-polarised) and 26 s (120 k-points) on 4 vCPUs (AMD EPYC).", "Our DFT code, r²SCAN+rVV10 relaxation (12 atoms, 24 k-points, 6 steps): 20 s on 4 vCPUs (AMD EPYC).", "Our DFT code, r²SCAN+rVV10 single point with band energies (12 atoms, 24 k-points, bands at 49 k-points): 9 s on 16 vCPUs (AMD EPYC).", "Our DFT code, r²SCAN+rVV10 single point with band energies (12 atoms, 24 k-points, bands at 8 k-points): 19 s on 4 vCPUs (AMD EPYC).", "Together these used 8.3 vCPU-minutes."]}}